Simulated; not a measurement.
{"formula": "Ba3Sn2VO9", "space_group": "C2/m", "property": "magnetic ordering temperature, exchange couplings and magnons", "method": {"name": "r²SCAN+U (U = 1 eV on V) fit to collinear orders' energies, with a classical Monte Carlo", "program": "The DFT code and UppASD 6.0.2", "known_error": "On oxides and fluorides with a U it was mostly too low, and came within a quarter of the measured ordering temperature for 7 of 9 in our first test but only 1 of 11 in a second, where it gave 0.1 to 2 times the measured one, and it was far too high for a ferromagnetic iodide."}, "notes": ["These values belong to the calculated collinear order, which may well not be the real one, and another order would have others.", "The couplings are from the energies of collinear orders, with the relaxed crystal held. 17 runs were made, in cells of up to 60 atoms. The k-meshes have 12 to 24 points.", "The Curie–Weiss temperature is much rougher than an ordering temperature, and can have the wrong sign where couplings compete.", "A coupling's neighbours are the number of such pairs that an atom of its first site has, on average.", "With the same couplings, quantum spins S would have mean-field and Curie–Weiss temperatures (S + 1)/S times as large as these classical ones.", "With a U the couplings and magnons may still be too strong. Classical spins order too low, which can hide that in the temperature.", "The values leave out spin–orbit coupling.", "The remaining notes are on the crystal's structure and ground state.", "r²SCAN+U can choose the wrong magnetic order, or give one to a crystal that really has none.", "A U can give moments to a compound with one d electron that really has none, as it does the metal SrVO₃, and VO₂, whose ions really pair.", "With a U, an order of the d orbitals can distort a crystal far more than it really does."], "caution": "Some of these results are doubtful; see the notes after them.", "values": {"neel_temperature_K": 0.78, "mean_field_temperature_K": 5.1, "curie_weiss_temperature_K": -4.6, "model_keeps_the_order": null, "magnon_bandwidth_meV": null, "mean_spins_with_what_they_induce_μB": {"V": 1.0}, "chief_couplings": [{"pair": "V–V", "distance_Å": 5.75, "neighbours": 2, "spins": "opposed", "J_meV": 0.02}, {"pair": "V–V", "distance_Å": 5.75, "neighbours": 2, "spins": "parallel", "J_meV": 0.01}, {"pair": "V–V", "distance_Å": 5.79, "neighbours": 2, "spins": "opposed", "J_meV": -0.64}, {"pair": "V–V", "distance_Å": 7.06, "neighbours": 2, "spins": "parallel", "J_meV": 0.01}, {"pair": "V–V", "distance_Å": 9.05, "neighbours": 2, "spins": "parallel", "J_meV": 0.01}, {"pair": "V–V", "distance_Å": 9.13, "neighbours": 2, "spins": "opposed", "J_meV": 0.0}]}, "structure": {"cell": {"a": 9.933, "b": 5.789, "c": 7.057, "beta": 90.83}, "sites": [["Ba", "2a", 0, 0, 0], ["Ba", "4i", 0.3349, 0, 0.3358], ["Sn", "4i", 0.3329, 0, 0.8284], ["V", "2c", 0, 0, 0.5], ["O", "2b", 0, 0.5, 0], ["O", "4e", 0.25, 0.25, 0], ["O", "4i", 0.1541, 0, 0.6599], ["O", "8j", 0.0856, 0.2459, 0.3395]], "relaxed_in": "r²SCAN+U (U = 1 eV on V)", "starting_structure": "a calculated one from the Alexandria database"}, "ground_state": {"method": "r²SCAN+U", "program": "dft", "energy_above_hull_meV_per_atom": 60, "magnetic_order": "antiferromagnetic"}, "notes_on_the_results": {"notes": ["They are fitted to E = −Σ J e·e over pairs of unit vectors, so a positive J favours parallel spins. There are 7 couplings, out to 9.1 Å, which take in those of longer bonds. Of the couplings, 1 is too small to tell from none, and taken as none. The fit has no separate term for one bond within that reach, at 9.13 Å, so its coupling is either missing or taken in by others. The fit misses the energies by 0.00 meV per spin, where those energies span 1.3 meV per spin.", "All of one atom's couplings add up to: V +1.31 meV. In such a sum each counts as positive where it favours this order. In the model, parallel spins lie 1.2 meV per spin above this order, with the structure held.", "Cooled in UppASD, the model ends in a spiral or canted state, under 0.01 meV per spin below this order. That gain is 0.1% of the cooled state's energy. In that state the V–V pairs at 5.75 Å that are opposed in this order have a mean cosine of 0.00, and the V–V pairs at 5.75 Å that are parallel in this order have a mean cosine of 0.00. The gain is under twice what the fit misses its own energies by, so it doesn't show which state is really lower.", "In a classical Monte Carlo (UppASD) the cooled state orders at 0.78 K, against 5.1 K in mean field. That state isn't the collinear order that was calculated, but is nearly level with it and has no net moment either, so its temperatures are taken for the crystal's. In one direction its order has next to no stiffness, since its layers or chains are hardly coupled or since couplings cancel, and a lone layer or chain of such spins never quite orders. So the Monte Carlo's figure is only an estimate: the temperature at which the order spreads across the finite sample that was simulated, or across one of its layers. Whether and where the real crystal orders would depend on its anisotropy and on quantum fluctuations, which are left out.", "The remaining notes are on the crystal's structure and ground state.", "The crystal's relaxation began in space group P-3m1 with 15 atoms in the primitive cell, and didn't keep that symmetry."]}, "run_times": {"this_property": ["r²SCAN+U single point, 17 runs (spin-polarised): from 13 s (30 atoms, 24 k-points) to 33 s (60 atoms, 12 k-points) on 16 vCPUs (AMD EPYC), summing to 7.0 min.", "UppASD, classical Heisenberg Monte Carlo temperature scan with the model's ground state and spin waves (2 spins and 12 couplings per cell, supercells of some thousands of spins): 39 s on 16 vCPUs (AMD EPYC).", "Together these used 2.0 vCPU-hours."]}}